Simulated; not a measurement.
{"formula": "InGa3O6", "space_group": "P-1", "property": "Raman spectrum", "method": {"name": "harmonic modes at Γ, from force constants, Born charges and Raman tensors by perturbation theory in r²SCAN, with Placzek's formula for a powder's areas at 532 nm and 300 K, off resonance", "program": "The DFT code, with our own scripts for the modes, their symmetries and their areas", "known_error": "In our tests on 40 insulators, half of 110 measured Raman lines were met within 1.4%, and nine in ten within 7%; the line of largest area was the one that is measured strongest in 8 of 10 crystals (whose spectra we took from memory), and no efficiency was set against a measured one."}, "notes": ["Strongest means of largest area. Widths aren't calculated, and a narrow line may stand taller.", "Only a few kinds of bond are examined in naming a mode's motion, so it may also stretch others.", "The remaining notes are on the crystal's structure and ground state.", "The gap in r²SCAN is typically 20 to 30% too narrow, by our tests."], "caution": "Some of these results are doubtful; see the notes after them.", "values": {"lines_allowed_by_symmetry": 30, "strongest_line_cm-1": 178, "strongest_line_percent_of_area": 16, "strongest_line_efficiency_1e-9_per_cm_per_sr": 25, "total_efficiency_1e-9_per_cm_per_sr": 160, "lines": [{"frequency_cm-1": 85, "symmetry": "Ag", "area_percent_of_strongest": 34, "kinetic_energy_and_motion": "In 53%, Ga 38%"}, {"frequency_cm-1": 107, "symmetry": "Ag", "area_percent_of_strongest": "<1", "kinetic_energy_and_motion": "Ga 77%, O 15%"}, {"frequency_cm-1": 123, "symmetry": "Ag", "area_percent_of_strongest": 20, "kinetic_energy_and_motion": "In 61%, Ga 29%"}, {"frequency_cm-1": 133, "symmetry": "Ag", "area_percent_of_strongest": 19, "kinetic_energy_and_motion": "In 52%, Ga 38%"}, {"frequency_cm-1": 138, "symmetry": "Ag", "area_percent_of_strongest": 11, "kinetic_energy_and_motion": "Ga 72%, In 21%"}, {"frequency_cm-1": 159, "symmetry": "Ag", "area_percent_of_strongest": 22, "kinetic_energy_and_motion": "Ga 85%"}, {"frequency_cm-1": 178, "symmetry": "Ag", "area_percent_of_strongest": 100, "kinetic_energy_and_motion": "O 50%, Ga 37%"}, {"frequency_cm-1": 184, "symmetry": "Ag", "area_percent_of_strongest": 24, "kinetic_energy_and_motion": "Ga 82%"}, {"frequency_cm-1": 194, "symmetry": "Ag", "area_percent_of_strongest": 4, "kinetic_energy_and_motion": "Ga 85%"}, {"frequency_cm-1": 253, "symmetry": "Ag", "area_percent_of_strongest": 3, "kinetic_energy_and_motion": "O 65%, Ga 24%"}, {"frequency_cm-1": 267, "symmetry": "Ag", "area_percent_of_strongest": 8, "kinetic_energy_and_motion": "O 89%"}, {"frequency_cm-1": 282, "symmetry": "Ag", "area_percent_of_strongest": 6, "kinetic_energy_and_motion": "Ga 56%, O 27%, In 17%"}, {"frequency_cm-1": 310, "symmetry": "Ag", "area_percent_of_strongest": 1, "kinetic_energy_and_motion": "Ga 68%, O 25%"}, {"frequency_cm-1": 324, "symmetry": "Ag", "area_percent_of_strongest": 37, "kinetic_energy_and_motion": "O 54%, Ga 36%"}, {"frequency_cm-1": 335, "symmetry": "Ag", "area_percent_of_strongest": 63, "kinetic_energy_and_motion": "O 53%, Ga 36%"}, {"frequency_cm-1": 357, "symmetry": "Ag", "area_percent_of_strongest": 17, "kinetic_energy_and_motion": "O 79%, Ga 15%"}, {"frequency_cm-1": 387, "symmetry": "Ag", "area_percent_of_strongest": 21, "kinetic_energy_and_motion": "O 84%"}, {"frequency_cm-1": 390, "symmetry": "Ag", "area_percent_of_strongest": 26, "kinetic_energy_and_motion": "O 84%"}, {"frequency_cm-1": 434, "symmetry": "Ag", "area_percent_of_strongest": 14, "kinetic_energy_and_motion": "O 86%"}, {"frequency_cm-1": 445, "symmetry": "Ag", "area_percent_of_strongest": 55, "kinetic_energy_and_motion": "O 91%"}, {"frequency_cm-1": 482, "symmetry": "Ag", "area_percent_of_strongest": 11, "kinetic_energy_and_motion": "O 90%"}, {"frequency_cm-1": 575, "symmetry": "Ag", "area_percent_of_strongest": 23, "kinetic_energy_and_motion": "O 97%"}, {"frequency_cm-1": 579, "symmetry": "Ag", "area_percent_of_strongest": 22, "kinetic_energy_and_motion": "O 89%; stretches Ga–O"}, {"frequency_cm-1": 587, "symmetry": "Ag", "area_percent_of_strongest": 2, "kinetic_energy_and_motion": "O 92%; stretches Ga–O"}, {"frequency_cm-1": 603, "symmetry": "Ag", "area_percent_of_strongest": 13, "kinetic_energy_and_motion": "O 92%; stretches Ga–O"}, {"frequency_cm-1": 622, "symmetry": "Ag", "area_percent_of_strongest": 18, "kinetic_energy_and_motion": "O 88%; stretches Ga–O"}, {"frequency_cm-1": 641, "symmetry": "Ag", "area_percent_of_strongest": 17, "kinetic_energy_and_motion": "O 90%; stretches Ga–O"}, {"frequency_cm-1": 685, "symmetry": "Ag", "area_percent_of_strongest": 2, "kinetic_energy_and_motion": "O 92%; stretches Ga–O"}, {"frequency_cm-1": 724, "symmetry": "Ag", "area_percent_of_strongest": 1, "kinetic_energy_and_motion": "O 97%; stretches Ga–O"}, {"frequency_cm-1": 740, "symmetry": "Ag", "area_percent_of_strongest": 46, "kinetic_energy_and_motion": "O 97%; stretches Ga–O"}], "optical_modes_by_where_symmetry_allows_them": {"Raman": "30Ag", "infrared": "27Au"}, "mean_electronic_permittivity": 3.85}, "structure": {"cell": {"a": 6.289, "b": 6.498, "c": 6.677, "alpha": 72, "beta": 61.95, "gamma": 75.79}, "sites": [["In", "2i", 0.0768, 0.3118, 0.195], ["Ga", "2i", 0.1081, 0.1729, 0.7089], ["Ga", "2i", 0.4052, 0.8117, 0.2941], ["Ga", "2i", 0.4222, 0.6883, 0.8169], ["O", "2i", 0.0628, 0.6664, 0.0614], ["O", "2i", 0.1295, 0.9665, 0.2635], ["O", "2i", 0.2392, 0.3233, 0.4042], ["O", "2i", 0.3013, 0.6778, 0.6035], ["O", "2i", 0.3683, 0.0101, 0.7688], ["O", "2i", 0.4555, 0.3527, 0.9321]], "relaxed_in": "r²SCAN", "starting_structure": "an ordered model of a disordered alloy, made by putting other elements into a structure from the Materials Project or the Crystallography Open Database and relaxing it with the learned potential PET-OMat"}, "ground_state": {"method": "r²SCAN", "program": "dft", "energy_above_hull_meV_per_atom": 12, "magnetic_order": "none"}, "notes_on_the_results": {"notes": ["In the vibration at 178 cm⁻¹, with the largest move of an atom taken as 0.1 Å, the first-order changes of length include −0.01 to +0.02 Å for Ga–O (1.83 to 2.08 Å long, and changing most at 1.98) and −0.01 to +0.02 Å for In–O (2.11 to 2.22 Å long, and changing most at 2.12).", "With a least direct gap of only 2.66 eV in r²SCAN, the Raman strengths are rough, and in our test a gap of 1.2 eV gave ZnO the wrong strongest line. They grow fast as a gap narrows, so any error in the gap shows in them, and a laser of 2.33 eV that is near the real gap, or above it, gives other strengths, by resonance.", "A separate calculation of its harmonic spectrum, by frozen waves, found no imaginary mode at its own wavevectors."]}, "run_times": {"this_property": ["r²SCAN DFPT Γ-point phonons, permittivity and Born charges with their ground state (20 atoms, 80 k-points, further k-points of its own for the field's response): 2.5 min on 16 vCPUs (AMD EPYC).", "r²SCAN DFPT Raman tensors and χ⁽²⁾ with their ground state (20 atoms, 4×4×4 k-mesh, 150-point k-mesh for the density and further k-points of its own for the field's response): 8.7 min on 16 vCPUs (AMD EPYC).", "Together these used 3.0 vCPU-hours."]}}